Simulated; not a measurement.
{"formula": "Nb4FeBi2", "space_group": "I4/mcm", "property": "orbital make-up of the electronic states", "method": {"name": "r²SCAN, with Löwdin's projections of the states", "program": "our DFT code", "known_error": "In our tests on 61 crystals, our DFT code and VASP agreed within 0.05 eV on a centre and 1 point on a share nine times in ten, but another choice of orbitals often changes a share by 10 to 60% of itself, and typically moves a centre by 0.1 eV, or by 0.3 for an early metal's d and 0.7 for a metal's p."}, "notes": ["Our DFT code projects the states on free atoms' orbitals, made orthogonal by Löwdin's method, and our own script averages over energy, so counts and shares are approximate.", "A shell's centre is the mean energy of the middle 80% of its filled states, over all its element's atoms, and its marks are the means around their 10% and 90% points. Its count includes its share of the bonds, so a formally empty shell has one too.", "Energies are from the Fermi level, and states are counted down to −12 eV, or −17 for Nb 4d, Bi 6s and Bi 6p. A shell may have gaps between its marks, so its centre is a mean and needn't be a level. Weight in a distant band can pull a mark far out, and the centre too.", "Densities of states are of both spins, and are converged to about 5%, except beside narrow peaks and in dips. Those at the Fermi level are averaged over about 0.1 eV, so beside a steep edge they take in its tail.", "The rest of the states lies in shells that aren't named, such as most elements' outer s, or in no orbital, as between the atoms. Most metals' empty p shells aren't projected on, so their neighbours' counts and shares take in part of that weight.", "These states are calculated without spin–orbit coupling, which would split Bi 6p.", "The remaining notes are on the crystal's structure and ground state.", "r²SCAN puts the magnetic metals Cr, Fe and Co too low in energy beside many of their compounds, so one that has been made can seem unstable, most of all where that element is among its competing phases.", "r²SCAN can give a metal moments that are too large, or that the real one lacks, and can choose the wrong order."], "values": {"filled_shells": {"Nb 4d": {"electrons_per_atom": 4.3, "centre_eV": -2.3, "lower_mark_eV": -4.7, "upper_mark_eV": -0.7}, "Fe 3d": {"electrons_per_atom": 6.6, "centre_eV": -3.06, "lower_mark_eV": -4.4, "upper_mark_eV": -0.9}, "Bi 6s": {"electrons_per_atom": 1.6, "centre_eV": -11.72, "lower_mark_eV": -12.4, "upper_mark_eV": -7.8}, "Bi 6p": {"electrons_per_atom": 3.4, "centre_eV": -3.43, "lower_mark_eV": -5.3, "upper_mark_eV": -1.3}}, "states_at_the_fermi_level_per_eV_per_atom": 0.42, "mean_states_per_eV_per_atom_in_ranges_from_the_fermi_level": {"−1.5 to 0 eV": 0.78, "−0.3 to 0 eV": 0.25, "0 to 0.3 eV": 1.16, "0 to 1.5 eV": 0.87}, "shares_at_the_fermi_level_percent": {"Nb 4d": 69, "Fe 3d": 20, "Bi 6p": 6, "Bi 6s": 1, "the rest": 5}, "states_at_the_fermi_level_per_eV_per_atom_of_its_element": {"Nb 4d": 0.5, "Fe 3d": 0.6, "Bi 6s": 0.008, "Bi 6p": 0.081}}, "structure": {"cell": {"a": 10.742, "c": 4.901}, "sites": [["Nb", "16k", 0.0844, 0.1993, 0], ["Fe", "4a", 0, 0, 0.25], ["Bi", "8h", 0.1398, 0.6398, 0]], "relaxed_in": "r²SCAN", "starting_structure": "a calculated one, made by putting other elements into a structure from the Materials Project or the Crystallography Open Database and relaxing it with the learned potential PET-OMat"}, "ground_state": {"method": "r²SCAN", "program": "our DFT code", "energy_above_hull_meV_per_atom": 29, "magnetic_order": "antiferromagnetic"}, "notes_on_the_results": {"notes": ["Within 1.5 eV of the Fermi level the density of states, per eV and atom and averaged over about 0.1 eV, is highest (1.40) at −1.25 eV. It stays above half of that from −2.53 to −0.68 eV, which reaches beyond those 1.5 eV. Within 1.5 eV of the Fermi level it is lowest (0.22) at −0.15 eV."]}, "run_times": {"this_property": ["Our DFT code, r²SCAN single point with density of states (14 atoms, 8×8×8 k-mesh, 15×15×15 k-mesh for the density of states, spin-polarised): 5.0 min on 16 vCPUs (AMD EPYC)."]}}